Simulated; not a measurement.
{"what": "The passage of one Ti atom through monolayer 1H-WSe₂ with two neighbouring empty Se columns.", "series": ["Metals through monolayer 1H-WSe₂ with two neighbouring empty Se columns (the metal changes)", "Ti through openings in monolayer 1H-WSe₂ (the opening changes)"], "method": "Plane-wave PAW DFT in our DFT code, with a smooth cutoff about 450 eV, Gaussian smearing of 0.01 eV, a dipole correction and a search for lower electronic states at each minimum and top. Structures, and every value that names no other method, are from r²SCAN+rVV10 on Γ alone, at its own lattice constant. The values of HSE06+rVV10, rev-vdW-DF2, RPBE are single points at those structures, and not their own minima or saddles. HSE06's rVV10 has our DFT code's own fitted damping. RPBE has no dispersion. Each value under energies includes the change that r²SCAN+rVV10 gave on a Γ-centred 3×3 k-mesh. The periodic cell is neutral, with one guest, and the sheet free-standing, with no substrate, metal film or field. Energies are static, with no zero-point or thermal terms, and with collinear spin and no spin–orbit coupling.", "search": "The learned potential PET-MAD-S 1.6 proposed the structures: it dropped the atom on up to ten spots of each face (or of one, where they're alike) and put it at 16 random places in the sheet, all within 3.1 Å of the defect's middle, and relaxed 14 ways through, of which 3 had their minima relaxed in DFT. The minima and tops given here were then relaxed in r²SCAN+rVV10, with every atom free and the cell fixed, the tops by a climbing elastic band. The atom was also dropped into the widest channel in r²SCAN+rVV10 itself. The path is the lowest over all those hops, which may be joined through copies by symmetry. Hops that looked far lower than the highest weren't climbed. No path was tried on which the atom stays behind in place of one of the sheet's, so a lower route may exist. The landings and the path were chosen on the coarser k-mesh. In choosing the deepest minimum, three more within 0.15 eV of the lowest were also compared on the finer one.", "lab_check": "The barriers are unchecked, as we found no measured one for a metal's passage through a known opening. Against related measurements, mostly on supported sheets or bulk crystals, r²SCAN+rVV10 missed two of our marks. Taking a top under the free atom's energy plus 0.3 eV as passable, it gave 4 of 5 reported outcomes (3 of them inferred with DFT's help), but not the only one that was blocked, Au at bilayer silica. For K on graphene it gave a binding 46% (0.46 eV) stronger, and a height just over 7% lower, than those on graphite, against marks of 25% and 7%. It met our marks on 6 bond lengths in graphene's holes (1.2% off on average; 4 are EXAFS fits of N-doped carbon powders) and on adatoms' sites and magnetism (5 of 6 right, but not Co's site).", "known_errors": "The search can miss a lower path or minimum. A second one, with other random starts and twice the effort, moved 5 of 58 random cases' barriers by over 0.1 eV: one down by 0.4 eV (53%), and four up by 8 to 14%. Another learned potential led DFT to a barrier over 0.1 eV lower in 2 of 27 (by 4 to 5%), and to such a deeper minimum in 1 of 28 (by 7% of its binding). Cells about twice as large moved 10 barriers by 0.05 eV on average (1.5% of their mean, but 45% of the smallest), and their binding energies by up to 7%, though the cases that depend most on the k-mesh weren't among them. In 4 cases VASP, on the same structures, differed by up to 0.02 eV in the barrier (at most 8%) and up to 0.13 eV in the binding energy (29% of that one).", "definitions": "A minimum counts if the guest has pulled none of the sheet's atoms from its place and lies within 3.9 Å of the defect's axis, or else only where no other was found. A landing is the lowest such one that an atom dropped from that side relaxed into, which can lie within the sheet, or at which the proposed paths stopped at over 2.2 Å from the middle on that side, if the way from there has the same top. A barrier is the path's top over that landing, so it leaves out the energy to get away again afterwards. The binding energy is the free atom's and the empty sheet's, less that of the deepest minimum that counts, which needn't lie on the path. A height is over the sheet's middle plane, as that lies about the atom. The solid metal is hcp Ti.", "empty_sheet": {"cell": "W27Se50", "unstrained_lattice_constant_A": 3.299, "faces_are_alike": true, "widest_straight_channel_radius_to_the_nuclei_A": 1.65, "cell_moment_muB": {"r²SCAN+rVV10": 0.0, "HSE06+rVV10": 0.0, "rev-vdW-DF2": 0.0, "RPBE": 0.0}, "highest_filled_and_lowest_empty_level_from_the_upper_vacuum_eV": {"r²SCAN+rVV10": [-5.37, -4.51], "HSE06+rVV10": [-5.61, -4.37]}, "about": "This is the lowest form that was found from starts near the plain cut. One whose atoms have hopped to other sites could be lower.", "largest_move_as_the_opening_relaxed_A": 0.38}, "free_atom_moment_muB": {"r²SCAN+rVV10": 4.0, "HSE06+rVV10": 2.0, "rev-vdW-DF2": 3.47, "RPBE": 3.67}, "outcome": "In r²SCAN+rVV10 the cell's moment is 2 μB at the upper landing and 0 at the top, so the barrier assumes that the spin changes freely on the way. In r²SCAN+rVV10 the opening holds the atom 3.5 eV more tightly than the perfect sheet does, so getting away costs more than passing.", "energies": {"barrier_from_above_eV": {"r²SCAN+rVV10": 1.25, "HSE06+rVV10": 1.22, "rev-vdW-DF2": 1.12, "RPBE": 1.26}, "binding_energy_eV": {"r²SCAN+rVV10": 5.04, "HSE06+rVV10": 5.02, "rev-vdW-DF2": 5.21, "RPBE": 4.45}, "top_over_the_free_atom_eV": {"r²SCAN+rVV10": -3.79, "HSE06+rVV10": -3.79, "rev-vdW-DF2": -4.1, "RPBE": -3.19}, "deepest_minimum_over_the_solid_metal_eV": {"r²SCAN+rVV10": -0.16}, "top_over_the_solid_metal_eV": {"r²SCAN+rVV10": 1.09}, "deepest_minimum_over_an_adatom_on_the_perfect_sheet_eV": {"r²SCAN+rVV10": -3.49, "HSE06+rVV10": -3.66, "rev-vdW-DF2": -3.46, "RPBE": -3.27}, "top_over_an_adatom_on_the_perfect_sheet_eV": {"r²SCAN+rVV10": -2.24, "HSE06+rVV10": -2.43, "rev-vdW-DF2": -2.35, "RPBE": -2.01}}, "agreement": {"barrier_from_above": "The 4 functionals span 0.14 eV (11% of r²SCAN+rVV10's value), and agree on the sign.", "binding_energy": "The 4 functionals span 0.76 eV (15% of r²SCAN+rVV10's value), and agree on the sign.", "top_over_the_free_atom": "The 4 functionals span 0.91 eV (24% of r²SCAN+rVV10's value), and agree on the sign."}, "rates": {"about": "log₁₀ of the passages a second of an atom at the upper landing, by Arrhenius's law with an assumed, and not calculated, attempt frequency of 10¹³ per second. It leaves out getting away on the far side, and the atom's leaving by easier ways.", "at_100_C": {"r²SCAN+rVV10": -3.9, "HSE06+rVV10": -3.5, "rev-vdW-DF2": -2.1, "RPBE": -4.0, "spread_in_decades": 1.9}, "at_400_C": {"r²SCAN+rVV10": 3.6, "HSE06+rVV10": 3.9, "rev-vdW-DF2": 4.6, "RPBE": 3.6, "spread_in_decades": 1.0}}, "landing_from_above": {"height_A": 1.72, "nearest_neighbours_A": {"W": [2.56, 2.64, 2.69], "Se": [2.65, 2.9]}, "guest_hirshfeld_moment_muB": 0.85, "guest_bader_charge_e": 1.13, "sheet_bonds_opened": ["W–W from 2.80 to 3.40 Å"], "largest_move_of_a_sheet_atom_A": 0.54, "cell_moment_muB": {"r²SCAN+rVV10": 2.0, "HSE06+rVV10": 0.0, "rev-vdW-DF2": 2.0, "RPBE": 2.0}, "highest_filled_and_lowest_empty_level_from_the_upper_vacuum_eV": {"r²SCAN+rVV10": [-4.78, -4.27], "HSE06+rVV10": [-5.04, -4.17]}}, "top_of_the_path": {"height_A": 0.86, "nearest_neighbours_A": {"W": [2.57, 2.62, 2.64, 3.35], "Se": [2.58, 2.85]}, "guest_hirshfeld_moment_muB": 0.0, "guest_bader_charge_e": 1.2, "sheet_bonds_opened": ["W–W from 2.80 to 4.53 Å"], "sheet_bonds_made": ["Se–W from 4.11 to 2.64 Å", "Se–W from 4.11 to 2.74 Å"], "largest_move_of_a_sheet_atom_A": 1.55, "cell_moment_muB": {"r²SCAN+rVV10": 0.0, "HSE06+rVV10": 0.0, "rev-vdW-DF2": 0.0, "RPBE": 0.0}, "highest_filled_and_lowest_empty_level_from_the_upper_vacuum_eV": {"r²SCAN+rVV10": [-5.07, -4.46], "HSE06+rVV10": [-5.36, -4.34]}, "energy_of_bending_the_sheet_alone_eV": 2.88}, "path": {"about": "From above to below, in r²SCAN+rVV10, without the finer mesh. Energies count from the landing from above, and the images' include the smearing's entropy.", "steps": [{"minimum_eV": 0.0, "height_A": 1.72, "nearest_neighbours_A": {"W": [2.56, 2.64, 2.69], "Se": [2.65, 2.9]}}, {"hop": "climbed", "top_eV": 0.26, "images_height_A": [1.72, 1.76, 1.81, 1.85, 1.87], "images_eV": [0.0, 0.11, 0.23, 0.26, 0.24], "images_cell_moment_muB": [2.0, 2.0, 2.0, 2.0, 2.0]}, {"minimum_eV": 0.24, "height_A": 1.87, "nearest_neighbours_A": {"W": [2.52, 2.6, 2.85], "Se": [2.54, 2.59, 2.7]}}, {"hop": "climbed", "top_eV": 0.26, "images_height_A": [1.87, 1.85, 1.75, 1.73, 1.64], "images_eV": [0.24, 0.26, 0.16, 0.22, -0.01], "images_cell_moment_muB": [2.0, 2.0, 0.0, 0.0, 0.0], "its_dips_relaxed": [{"minimum_eV": 0.02, "height_A": 1.69, "nearest_neighbours_A": {"W": [2.46, 2.59, 2.78], "Se": [2.55, 2.85]}}]}, {"minimum_eV": -0.01, "height_A": 1.64, "nearest_neighbours_A": {"W": [2.5, 2.58, 2.85, 3.4], "Se": [2.67, 2.69]}}, {"hop": "climbed", "top_eV": 1.2, "images_height_A": [1.64, 1.36, 0.86, 0.59, 0.0, -0.59, -0.96, -1.32, -1.64], "images_eV": [-0.01, 0.79, 1.2, 1.19, 1.2, 1.19, 1.19, 0.98, -0.01], "images_cell_moment_muB": [0.0, 0.0, 0.0, 0.0, 0.0, 0.0, 0.0, 0.0, 0.0]}, {"minimum_eV": -0.01, "height_A": -1.64, "nearest_neighbours_A": {"W": [2.5, 2.58, 2.85, 3.4], "Se": [2.67, 2.69]}}, {"hop": "a copy of another by symmetry", "top_eV": 0.26, "images_height_A": [-1.64, -1.73, -1.75, -1.85, -1.87], "images_eV": [-0.01, 0.22, 0.16, 0.26, 0.24], "images_cell_moment_muB": [0.0, 0.0, 0.0, 2.0, 2.0], "its_dips_relaxed": [{"minimum_eV": 0.02, "height_A": -1.69, "nearest_neighbours_A": {"W": [2.46, 2.59, 2.78], "Se": [2.55, 2.85]}}]}, {"minimum_eV": 0.24, "height_A": -1.87, "nearest_neighbours_A": {"W": [2.52, 2.6, 2.85], "Se": [2.54, 2.59, 2.7]}}, {"hop": "a copy of another by symmetry", "top_eV": 0.26, "images_height_A": [-1.87, -1.85, -1.81, -1.76, -1.72], "images_eV": [0.24, 0.26, 0.23, 0.11, 0.0], "images_cell_moment_muB": [2.0, 2.0, 2.0, 2.0, 2.0]}, {"minimum_eV": 0.0, "height_A": -1.72, "nearest_neighbours_A": {"W": [2.56, 2.64, 2.69], "Se": [2.65, 2.9]}}], "crosses_this_far_from_the_axis_A": 1.2, "higher_paths_tops_eV": [1.29]}, "structures": {"about": "Cartesian positions in Å, from r²SCAN+rVV10, of the guest and of 24 of the sheet's atoms about its way.", "cell": [[14.846, 8.572, 0.0], [-14.846, 8.572, 0.0], [0.0, 0.0, 17.0]], "empty": ["W 2.13 -0.62 0.00", "Se 3.93 -1.40 1.64", "Se 3.93 -1.40 -1.64", "Se -3.95 1.44 1.66", "Se -3.95 1.44 -1.66", "W -0.66 -0.38 0.00", "W -2.23 2.23 0.00", "Se -2.43 4.16 1.64", "Se -2.43 4.16 -1.64", "W 0.53 2.15 0.00", "Se 2.18 1.26 1.67", "Se 2.18 1.26 -1.67", "W -0.82 5.17 0.00", "Se 0.76 4.10 1.64", "Se 0.76 4.10 -1.64", "W 3.99 2.30 0.00", "W -2.34 -3.18 0.00", "Se -0.73 -4.14 1.66", "Se -0.73 -4.14 -1.66", "W 0.82 -3.04 0.00", "Se 2.39 -4.18 1.64", "W -3.93 -0.43 0.00", "Se -2.17 -1.25 1.72", "Se -2.17 -1.25 -1.72"], "landing_from_above": ["Ti -0.81 0.89 1.70", "W 2.16 -0.63 0.03", "Se 3.94 -1.42 1.68", "Se 3.94 -1.40 -1.63", "Se -3.86 1.43 1.69", "Se -3.90 1.45 -1.63", "W -0.46 -0.86 -0.14", "W -2.20 2.45 0.00", "Se -2.43 4.30 1.66", "Se -2.43 4.29 -1.70", "W 0.48 2.40 -0.03", "Se 2.06 1.26 1.72", "Se 2.14 1.28 -1.63", "W -0.83 5.27 -0.02", "Se 0.76 4.24 1.65", "Se 0.76 4.25 -1.71", "W 3.94 2.31 0.02", "W -2.39 -3.30 -0.04", "Se -0.75 -4.24 1.64", "Se -0.75 -4.24 -1.69", "W 0.81 -3.18 -0.02", "Se 2.40 -4.23 1.66", "W -3.91 -0.46 0.01", "Se -2.16 -1.39 1.67", "Se -2.27 -1.38 -1.76"], "top_of_the_path": ["Ti -0.89 0.55 0.90", "W 2.15 -0.86 0.00", "Se 3.92 -1.45 1.66", "Se 3.93 -1.45 -1.67", "Se -3.92 1.55 1.72", "Se -3.93 1.52 -1.61", "W -0.39 -1.91 0.08", "W -2.28 2.59 0.02", "Se -2.44 4.42 1.69", "Se -2.46 4.37 -1.72", "W 0.44 2.54 -0.05", "Se 1.80 1.12 1.64", "Se 2.05 1.22 -1.58", "W -0.85 5.33 -0.04", "Se 0.75 4.30 1.65", "Se 0.72 4.32 -1.78", "W 3.86 2.28 0.00", "W -2.66 -3.31 0.02", "Se -0.67 -4.04 1.62", "Se -0.71 -4.03 -1.62", "W 1.32 -3.61 -0.02", "Se 2.69 -4.42 1.80", "W -4.00 -0.35 0.07", "Se -2.35 -1.39 1.78", "Se -2.21 -1.21 -1.52"]}, "run_times": ["relaxation with r²SCAN+rVV10 in our DFT code (3 atoms): 8 s on 8 vCPUs (AMD EPYC).", "starting structures, relaxed by the learned potential PET-MAD-S 1.6 (77 atoms): 65 s on 4 vCPUs (AMD EPYC).", "r²SCAN+rVV10 relaxations in our DFT code, with searches for lower electronic states, 29 runs (77 to 78 atoms): 145 to 984 s each on 16 vCPUs (AMD EPYC).", "a search for resting places and paths, by the learned potential PET-MAD-S 1.6 (78 atoms): 1,593 s on 8 vCPUs (AMD EPYC).", "r²SCAN+rVV10 climbing elastic band in our DFT code, with a search for lower electronic states at its top, 9 runs (78 atoms): 1,076 to 5,720 s each on 16 vCPUs (AMD EPYC).", "single points in our DFT code, with searches for lower electronic states, by r²SCAN+rVV10, rev-vdW-DF2, RPBE, 7 runs (1 to 78 atoms): 459 to 1,475 s each on 16 vCPUs (AMD EPYC).", "HSE06+rVV10 single point in our DFT code, started from r²SCAN+rVV10's, with searches for lower electronic states, 3 runs (77 to 78 atoms): 43 to 50 s each on one H200.", "single points in our DFT code, with searches for lower electronic states, by r²SCAN+rVV10 (77 atoms): 281 s on 16 vCPUs (AMD EPYC).", "HSE06+rVV10 single point in our DFT code, started from r²SCAN+rVV10's, with searches for lower electronic states (1 atoms): 15 s on one H100.", "r²SCAN+rVV10 single points of the free atom in our DFT code, from 2 starts of its spin, with searches for lower electronic states (1 atoms): 104 s on 8 vCPUs (AMD EPYC).", "rev-vdW-DF2 single points of the free atom in our DFT code, from 2 starts of its spin, with searches for lower electronic states (1 atoms): 72 s on 8 vCPUs (AMD EPYC).", "RPBE single points of the free atom in our DFT code, from 2 starts of its spin, with searches for lower electronic states (1 atoms): 42 s on 8 vCPUs (AMD EPYC).", "HSE06+rVV10 single points of the free atom in our DFT code, from 2 starts of its spin, with searches for lower electronic states (1 atoms): 213 s on 8 vCPUs (AMD EPYC).", "r²SCAN+rVV10 relaxation of the solid metal in our DFT code (2 atoms): 10 s on 8 vCPUs (AMD EPYC)."]}